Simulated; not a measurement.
{"formula": "Mg4ZnSe5", "space_group": "R3m", "property": "point defect", "of": {"defect": "Li on Zn's site"}, "method": {"name": "r²SCAN+rVV10 supercell at one k-point, searched from several starting structures in PBEsol, corrected for its size, and set against HSE06's band edges", "program": "VASP 6.6.1, with our DFT code for the band edges and the permittivity, and pydefect 0.10.1 for the correction", "known_error": "Twenty-four acceptors' levels were 0.26 eV from measured ones on average, and mostly too deep, and localised holes were up to 0.8 eV too deep; formation energies were 0.5 eV off for Schottky and Frenkel pairs, nearly all in halides, and a like calculation of neutral oxygen vacancies was 0.8 eV off."}, "notes": ["Charges from +1 to −1 were calculated, in a supercell of 70 atoms whose images lie 11.0 Å apart. There, at one mean-value k-point, away from Γ, VASP relaxed nine defect structures with PBEsol, and then, with r²SCAN+rVV10, the best at each charge that the defect held. A relaxation stops, often at its first step in the second functional, once it is predicted to gain under 4 meV more in the first or 8 meV in the second, and that gain is counted. One that runs out of steps may have up to 50 meV left. The size correction (after Kumagai and Oba) uses a static permittivity of 7.0 to 7.3 by axis.", "The remaining notes are on the crystal's structure and ground state.", "The gap in r²SCAN+rVV10 is typically 20 to 30% too narrow, by our tests."], "caution": "Some of these results are doubtful; see the notes after them.", "structure": {"cell": {"a": 4.146, "c": 50.966}, "sites": [["Mg", "3a", 0, 0, 0], ["Mg", "3a", 0, 0, 0.1979], ["Mg", "3a", 0, 0, 0.4011], ["Mg", "3a", 0, 0, 0.5989], ["Zn", "3a", 0, 0, 0.7994], ["Se", "3a", 0, 0, 0.1475], ["Se", "3a", 0, 0, 0.3508], ["Se", "3a", 0, 0, 0.5486], ["Se", "3a", 0, 0, 0.7514], ["Se", "3a", 0, 0, 0.9497]], "relaxed_in": "r²SCAN+rVV10", "starting_structure": "a calculated one from the Alexandria database"}, "values": {"host_band_gap_eV": 3.05, "stable_charges": [0, -1], "further_charges_may_be_stable": true, "transition_levels": [{"charges": "0/-1", "above_valence_band_eV": 0.85, "below_conduction_band_eV": 2.2, "kind": "hole localised at the defect"}], "formation_energy_with_fermi_level_at_valence_band_top_eV": {"0": 0.82, "-1": 1.67}, "formation_energy_with_fermi_level_in_mid_gap_eV": 0.15, "growth_for_these_energies": {"favours_the_defect": "most", "chemical_potentials_from_elements_at_0_K_eV": {"Li": -2.1, "Zn": -1.59}, "in_equilibrium_with": ["the phases into which the crystal would decompose, in its place", "solid MgSe from the Materials Project", "solid ZnSe from the Materials Project", "solid Li₂Se from the Materials Project", "solid MgSe₂ from the Materials Project"]}, "unpaired_electrons": {"0": 1, "-1": 0}, "capture_of_a_carrier": {"charge_before": 0, "captures": "electron", "zero_phonon_line_eV": 2.2, "relaxation_energy_eV": 0.67, "mean_phonon_energy_meV": 23, "huang_rhys_factor": 28.9, "classical_barrier_to_nonradiative_capture_eV": 0.88, "emission_peak_if_radiative_eV": 1.53, "emission_width_at_300_K_eV": 0.45}}, "ground_state": {"method": "r²SCAN+rVV10", "program": "our DFT code", "energy_above_hull_meV_per_atom": 30, "magnetic_order": "none"}, "notes_on_the_results": {"notes": ["Aligned by the mean electrostatic potential, HSE06's valence-band top lies 0.35 eV below r²SCAN+rVV10's, and its conduction-band bottom 0.17 eV above r²SCAN+rVV10's, whose gap is 2.53 eV with the supercell's settings. Unless it is said below, a deep level stays put while those edges move, so its depth changes by that edge's shift.", "At the level (0/−1) the hole is localised on a single Se (one with 1 Li, 1 Mg and 2 Zn neighbours). Its energy is taken from the orbital that it empties, in the distorted cell with that orbital filled, since r²SCAN would spread it out, and moves with the valence-band top from r²SCAN to HSE06. It isn't known whether the defect can turn positive, since no starting structure put a second hole into the first one's distortion.", "At a charge of −1, it has 4 Se at 2.50 to 2.60 Å, where Zn had 4 Se at 2.45 to 2.51 Å. At a charge of 0 the defect has the localised hole. 64% of its orbital is on one Se, with 8% on another Se nearby. The first Se's 2 bonds to Zn, of 2.45 Å, lengthen by 0.07 Å, its bond to Mg, of 2.53 Å, lengthens by 0.09 Å, and its bond to Li, of 2.60 Å, lengthens by 0.69 Å. The Se moves 0.43 Å relative to those neighbours.", "These energies put the crystal 30 meV per atom above its competing phases of other formulas, which is within the functional's error, so it is taken as level with them, which narrows the chemical potentials' range or fixes them.", "At a charge of 0 the defect can capture an electron from the conduction-band bottom, which frees 2.20 eV. The atoms then move, by 4.4 amu^½ Å in mass-weighted distance, and give 0.67 eV to phonons, so the emission peaks at 1.53 eV. Of that relaxation, 0.12 eV is the correction for the cell's size, mostly for the ions' polarisation beyond it. The motion and its forces are only those within the cell. By the forces that set off that motion, the phonons' mean energy is 23 meV, and so the Huang–Rhys factor is 29. That makes the band 0.29 eV wide at half its height in the cold, and 0.45 eV at 300 K. The two states' parabolas cross 0.88 eV up, which is the classical barrier to capture without light. Any error in HSE06's gap passes into these energies. Stiff modes rule the phonons' mean energy, so the Huang–Rhys factor is a lower bound. In our tests in GaN, this method's emission peaks were 0.15 to 0.9 eV too low.", "These further numbers aren't settled. A state at a charge of +1 isn't counted, since this method can't put a further, loosely held hole on the same footing as the trapped first one. If it is counted, then by r²SCAN+rVV10's own states, at +1, 0 and −1, without the trapped one, (+1/0) lies 0.04 eV above the valence-band top.", "With the Fermi level less than 1.38 eV below the conduction-band bottom its energy is below zero, so it would form until it had pushed the Fermi level back.", "Only the nearest neighbours are listed, so longer bonds may be left out. HSE06 often makes so wide a gap too narrow, by a few tenths of an eV or, in the widest, by over 2 eV, so levels may lie further from one edge or both than is given, and one just inside the true gap may be missed. The edges' error also passes into the formation energies of charged states, and of those with a shallow or localised carrier."]}, "run_times": {"this_property": ["Our DFT code, r²SCAN single point, 2 runs (10 atoms): 6 s (49 k-points) and 10 s (196 k-points) on 4 vCPUs (AMD EPYC 9R45).", "Our DFT code, r²SCAN single point with band energies, 3 runs (10 atoms): from 6 s (49 k-points, bands at 3 k-points) to 13 s (49 k-points, bands at 28 k-points) on 4 vCPUs, summing to 28 s.", "Our DFT code, HSE06 single point (10 atoms, 49 k-points): 31 s on 16 vCPUs (Intel Xeon).", "Our DFT code, r²SCAN DFPT Γ-point phonons, permittivity and Born charges with their ground state (10 atoms, 100 k-points, further k-points of its own for the field's response): 3.6 min on 4 vCPUs (Intel Xeon).", "pydefect, finite-size charge corrections, 17 runs: 2 to 4 s each on 4 vCPUs, summing to 45 s.", "Its runs, timed or not, include those on the perfect crystal, and any on an element, but not those behind its hull of competing phases."]}}